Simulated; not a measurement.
{"property": "adsorption energy", "adsorbate": "Cr(CO)6", "adsorbate_name": "hexacarbonylchromium", "adsorbate_formula": "C6CrO6", "surface": "Ru(0001), with a quarter layer of O in hcp hollows (2×2)", "series": ["Adsorption of Cr(CO)6 on the metals, nitrides and oxides that meet in selective deposition, changing the surface", "Adsorption of Cr(CO)6 on Ru(0001), changing how the surface is ended"], "definition": "The energy of the slab with one adsorbate, less those of the relaxed clean slab and the free adsorbate, so that a negative one means binding. It has no zero-point, thermal or spin–orbit term.", "method": "Plane-wave PAW DFT, with a dipole correction and Gaussian smearing of 0.2 eV, extrapolated to none. r²SCAN+rVV10 relaxed the slabs at a cutoff of 570 eV with a shifted 2×2 mesh, and their energies are single points with a shifted 3×3 mesh. rev-vdW-DF2 and vdW-DF2 each relaxed the lowest structure and its references again, with no search of its own (so a looser form may be lower in it) and with the slab scaled to its own lattice, at 510 eV (570 for vdW-DF2). The free adsorbate is in a box, at Γ with 0.01 eV of smearing, relaxed from a conformer that the learned potential OrbMol chose. The DFT code's cutoffs are the middle of a smooth edge, and its single points have its search for lower electronic states. The slab's runs have no spin, and that with the adsorbate was tested for a magnetic state.", "slab": "The slab was cut from the bulk crystal, with 4 atomic layers. The lowest 2 are held at the bulk's places. Its cell has 64 Ru and 4 O, and one adsorbate on one side, which is 0.99 per nm².", "search": "The learned potential PET-MAD with D3 and another learned potential proposed poses from 240 starts and 64 further moves. DFT took a few steps in 9 trials, and went on to relax 2. The search was for the whole molecule, and didn't look for its reactions, whose products may lie much lower. Starts were put in contact, so a barrier may lie between the gas and a structure here.", "known_errors": "This sort of face wasn't checked against measurements. On others r²SCAN+rVV10 mostly bound small adsorbates too strongly, with mean errors of 23% for atoms, radicals and CO on bare metals, 31% for other molecules there and 41% on bare conducting compounds. Against the RPA on its own structures, on Cu, Ru, Mo and TiN, r²SCAN+rVV10 bound molecules more strongly by 0.42 eV on average (44%, in 38 cases), and atoms and radicals by 0.45 eV (12%, in 17). rev-vdW-DF2 did so by 21% and 13%. In 70 random cases, two searches that were at least as thorough as this one differed by over 0.05 eV in five (by up to 1.2 eV, or about 50%), and in a sixth only one of them found a minimum with the molecule whole. So a lower structure is missed in a few per cent or more. In 25 cases, 1.3 to 2 times the area moved the energy by 0.02 eV on average (1%), and 0.19 at most. On ten metallic faces two more held layers moved CO's and O's energies by 0.06 eV on average (2%), and by 0.13 at most.", "adsorption_energy_eV": {"r²SCAN+rVV10": -3.1, "rev-vdW-DF2": -2.61, "vdW-DF2": -0.15}, "agreement": "The 3 functionals agree on the sign. They span 2.95 eV, or 95% of r²SCAN+rVV10's value.", "lower_product_from_another_start": {"about": "So in r²SCAN+rVV10 the whole adsorbate is at best metastable. The barrier to this wasn't calculated and may be high, and other products may lie lower.", "binding": "It is split into C5CrO5 (bonded to the surface's Ru) and CO (bonded to the surface's Ru). Within the adsorbate 1 Cr–C bond opened.", "energy_from_the_same_zero_eV": {"r²SCAN+rVV10": -3.45, "rev-vdW-DF2": -2.95, "vdW-DF2": -1.08}}, "in_r²SCAN+rVV10": {"geometry": {"about": "A bond here is a distance within 0.4 Å of the sum of two covalent radii, or 0.3 Å with H.", "binding": "Its Cr is bonded to 3 Ru of the surface; 3 of its C are each bonded to 3 Ru of the surface; 3 of its O are each bonded to 1 Ru of the surface.", "bonds_to_the_surface": {"adsorbate Cr (which had bonds to 6 C) to surface Ru (which had 1 O among its neighbours)": {"ang": [2.73, 2.73, 2.73], "bond_index_ICOBI": [0.19, 0.19, 0.19]}, "adsorbate C (which had bonds to 1 Cr and 1 O) to surface Ru": {"ang": [2.19, 2.19, 2.19], "bond_index_ICOBI": [0.3, 0.29, 0.29]}, "adsorbate C (which had bonds to 1 Cr and 1 O) to surface Ru (which had 1 O among its neighbours)": {"ang": [2.21, 2.21, 2.21, 2.21, 2.21, 2.21], "bond_index_ICOBI": [0.38, 0.38, 0.37, 0.37, 0.37, 0.37]}, "adsorbate O (which had bonds to 1 C) to surface Ru": {"ang": [2.12, 2.12, 2.12], "bond_index_ICOBI": [0.31, 0.3, 0.3]}}, "height_of_its_lowest_C_over_the_outermost_O_ang": 0.45, "its_most_changed_bonds_free_and_adsorbed_ang": {"C–O": [[1.142, 1.241], [1.142, 1.24], [1.142, 1.24], [1.142, 1.136]], "Cr–C": [[1.895, 1.975], [1.895, 1.975], [1.895, 1.974], [1.895, 1.902]]}, "largest_move_in_the_slab_but_for_H_ang": {"O": 0.24}, "shortest_distance_to_its_periodic_images_ang": 5.64}, "parts_of_the_energy_eV": {"straining_the_slab": 0.91, "straining_the_adsorbate": 3.09, "between_its_periodic_images_without_the_slab": 0.0, "joining_the_two_in_those_shapes": -7.1}, "rVV10's_term_within_the_whole_eV": -1.11, "bader_charges_e": {"net_on_the_adsorbate's_atoms": -1.3, "at_its_closest_bonds_before_and_after": {"adsorbate Cr (which had bonds to 6 C)": [1.27, 1.26], "adsorbate C (which had bonds to 1 Cr and 1 O)": [0.97, 0.39], "surface Ru (which had 1 O among its neighbours)": [0.24, 0.39], "adsorbate O (which had bonds to 1 C)": [-1.18, -1.13]}}, "dipole_of_the_free_adsorbate_debye": 0.0, "work_function_clean_and_covered_eV": [5.29, 5.2], "d_band_centre_of_the_clean_site_from_the_fermi_level_eV": {"Ru": -1.81}, "structure": {"about": "In Å, from the slab's nearest atom, with z along the outward normal.", "cell_ang": [[10.788, 0.0, 0.0], [-5.394, 9.343, 0.0], [0.0, 0.0, 28.0]], "adsorbate": ["Cr -2.73 1.58 2.54", "C -1.17 0.68 1.72", "O -0.15 0.09 2.11", "C -4.28 0.67 1.72", "O -5.30 0.09 2.11", "C -4.04 2.33 3.69", "O -4.83 2.79 4.37", "C -2.72 3.37 1.72", "O -2.73 4.55 2.11", "C -2.73 0.06 3.69", "O -2.73 -0.85 4.37", "C -1.41 2.33 3.69", "O -0.62 2.79 4.37"], "nearest_atoms_of_the_slab": ["Ru 0.00 0.00 0.00", "Ru -2.73 4.73 0.00", "Ru -5.46 0.00 0.00", "Ru -2.73 0.02 0.29", "Ru -1.38 2.35 0.29", "Ru -4.07 2.35 0.29", "O -2.73 -1.76 1.29", "O 0.16 3.24 1.29", "O -5.62 3.24 1.29", "O -8.12 -1.54 1.20", "Ru 1.42 2.33 0.08", "Ru -1.31 -2.39 0.08", "Ru -0.01 4.79 0.07", "Ru -4.15 -2.39 0.07", "Ru -5.45 4.79 0.08", "Ru -6.87 2.33 0.08", "Ru -1.30 6.98 0.08", "Ru 2.66 0.11 0.07", "Ru 1.24 -2.36 0.07", "Ru -1.43 0.83 -1.98", "Ru -4.02 0.82 -1.98", "Ru -2.72 3.08 -1.98"]}}, "as_the_other_functionals_relaxed_it": {"rev-vdW-DF2": {"lattice_longer_by_percent": 0.5, "bond_from_its_Cr_to_Ru_ang": 2.74}, "vdW-DF2": {"lattice_longer_by_percent": 3.6, "binding": "3 of its C are each bonded to 3 Ru of the surface; 3 of its O are each bonded to 1 Ru of the surface.", "bond_from_its_C_to_Ru_ang": 2.31}}, "orbital_levels_from_the_vacuum_eV": {"about": "An empty level within 1.2 eV of the vacuum is left out.", "r²SCAN+rVV10": {"free_adsorbate": {"highest_filled": -6.6, "lowest_empty": -2.26}}}, "runs_below": "They are those on the slab with its adsorbate, and any that ran out of memory. The references' had like inputs, and are left out with their warnings. The first steps were stopped after six on purpose, which the DFT code can call a failure.", "run_times": ["relaxations with a learned potential, and not DFT (81 atoms): 46 s on one shared H100.", "search for poses with the learned potential PET-MAD-S 1.6.0 and D3 (81 atoms): 721 s on 16 vCPUs (Intel Xeon).", "r²SCAN+rVV10 first steps from several poses in the DFT code, 3 runs (81 atoms): 388 to 2,883 s each on 8 vCPUs (AMD EPYC, Intel Xeon).", "r²SCAN+rVV10 relaxation, 2 runs (81 atoms): 96 to 546 s each on 8 vCPUs (AMD EPYC, Intel Xeon).", "r²SCAN+rVV10 single point (81 atoms): 3,677 s on 16 vCPUs (Intel Xeon).", "r²SCAN+rVV10 single point (81 atoms): 1,084 s on 8 vCPUs (Intel Xeon).", "rev-vdW-DF2 relaxation, 2 runs (81 atoms): 290 to 438 s each on 8 vCPUs (AMD EPYC, Intel Xeon).", "rev-vdW-DF2 single point, 2 runs (81 atoms): 125 to 164 s each on 8 vCPUs (AMD EPYC, Intel Xeon).", "vdW-DF2 relaxation, 2 runs (81 atoms): 231 to 374 s each on 8 vCPUs (Intel Xeon).", "vdW-DF2 single point, 2 runs (81 atoms): 121 to 143 s each on 8 vCPUs (AMD EPYC)."]}